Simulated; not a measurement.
{"formula": "BaCaAu4", "space_group": "P6/mmm", "property": "band gap", "method": {"name": "HSE06, without phonons or spin–orbit coupling", "program": "dft", "known_error": "In our tests HSE06 closed several narrow gaps, of up to 0.3 eV, and an optical one of 0.75 eV. A zero can also be false where the real crystal has a lower symmetry."}, "values": {"band_gap_eV": 0.0, "band_gap_with_spin_orbit_eV": null}, "structure": {"cell": {"a": 4.766, "c": 7.752}, "sites": [["Ba", "1a", 0, 0, 0], ["Ca", "1b", 0, 0, 0.5], ["Au", "4h", "1/3", "2/3", 0.2915]], "relaxed_in": "r²SCAN", "starting_structure": "a calculated one from the Alexandria database"}, "ground_state": {"method": "r²SCAN", "program": "dft", "energy_above_hull_meV_per_atom": 0, "band_gap_eV": 0.0, "band_gap_with_spin_orbit_eV": 0.0, "magnetic_order": "none"}, "notes_on_the_results": {"notes": ["HSE06 with spin–orbit coupling wasn't run, since so plain a metal would have no gap with it either."]}, "run_times": {"this_property": ["HSE06 single point with band energies (6 atoms, 144 k-points, bands at 3 k-points): 50 s on 16 vCPUs (AMD EPYC)."]}}